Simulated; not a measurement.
{"fragment": "cyclo[CH2CH2CH2CHCHCH]", "formula": "C6H9", "face": "TiN(100)", "about": "Part of a network of reactions for the thermal atomic layer deposition of TiN on itself. The slab was cut from the crystal at rev-vdW-DF2's lattice (a = 4.230 Å), and is 6.4 Å thick, with its lowest 50% of atoms held and N and Ti outermost. In rev-vdW-DF2 it had the lowest surface energy of 6 endings with the film's own formula, of 6 low-index faces that aren't polar, each in its smallest cell. In rev-vdW-DF2's tests of this slab with Cl, CO and an adatom, a finer k-mesh than the energies' moved an energy of adsorption by up to 0.03 eV (1.4%), a wider cell (where the site was the same) by 0.010 eV (0.5%), and more held layers by 0.12 eV (6.2%), where the percentages are of those energies' mean size. Its low work function can bring the program's warning of density in the vacuum, but 7.5 Å more vacuum moved the energies of NH₃, NH₂ and Br by under 0.001 eV (0.1% of their binding). Vibrations are taken on a rigid slab, so by the reduced mass the stretch of a bond to one of its N, other than H's, can be a quarter or more too low.", "method": "Plane-wave PAW DFT. rev-vdW-DF2 made the structures and vibrations, from starts that learned potentials proposed, and r²SCAN+rVV10, optB88-vdW and RPBE are single points on those structures. optB88-vdW is close kin to rev-vdW-DF2, so their agreement shows little, and RPBE has no dispersion, so it binds large fragments too weakly. A star marks what is adsorbed. Each fragment is alone in its cell on a clean face, where a film that grows is crowded and rough. Energies are electronic, with no zero-point energy unless they say so. The slab is Ti48N48, with its lowest 48 atoms held, in a cell of 1.07 nm² by 25 Å, with a dipole correction. Its k-mesh is 2×2 shifted for structures and 3×3 for energies, which are extrapolated from a Gaussian smearing of 0.2 eV. Each energy had a search for lower electronic states. rev-vdW-DF2's also tested for a magnet, and the other methods have spin only where it found one. Free molecules and solids were relaxed in rev-vdW-DF2 too, in cells and meshes of their own, and each method has one cutoff for them and the slab. Atoms count as bonded within 1.22 times the sum of their covalent radii plus 0.1 Å, and hollows of different stacking aren't told apart. Wavenumbers are with the slab held still, so by the reduced mass the stretch of a bond to one of its atoms is too low, by up to about half where that atom is much the lighter.", "search": "The learned potential PET-MAD relaxed 112 starts, which were made by docking it at random sites. It then tried 96 changes to the lowest. Another learned potential relaxed 144 more starts. DFT relaxed 5 of the proposed structures.", "known_errors": ["Against 9 binding energies of H, O and small molecules on Ru, Rh and Ir, derived from measurements, the mean absolute error was 0.33 eV (29% of the mean size) in rev-vdW-DF2, 0.49 (43%) in r²SCAN+rVV10, 0.33 (29%) in optB88-vdW and 0.29 (25%) in RPBE. In rev-vdW-DF2, all of them were too strong. RPBE's error is mostly that of NH₃ and two alkanes, which it binds too weakly or not at all. In rev-vdW-DF2, 7 differences between them of over 0.2 eV (0.61 on average) were 25% off, and 100% had the right sign. So rev-vdW-DF2 missed our pass mark (0.2 eV and 25%, with differences under 50% off and 85% right in sign). Trends between faces are barely tested. No measured case had a halogen, a precursor or a large ligand, or was on Mo or a compound.", "A random 75 early fragments were searched again, about three times as hard and from another seed. In rev-vdW-DF2 that found a state over 0.1 eV lower (3% of a mean formation energy) in 6 of them, by at most 0.8 eV. The larger ones among them had had about 50 to 65 starts on PET-MAD, where later ones have 112."], "first_starts_that_became_something_else_on_PET-MAD": {"[CH]1[CH]2[CH2][CH2][CH2][CH]12*": 2}, "formation_energy_eV": {"reaction": "6 CH4(g) → cyclo[CH2CH2CH2CHCHCH]* + 7.5 H2(g)", "rev-vdW-DF2": 4.9, "r²SCAN+rVV10": 5.37, "optB88-vdW": 4.72, "RPBE": 6.92, "range": "2.20 eV, 40% of their mean size (0.65 eV without RPBE)", "signs": "agree"}, "in_rev-vdW-DF2": {"bonded": "C to 1 Ti (×2)", "bonds_to_the_slab_Å": {"C3–Ti(s)": [2.46], "C14–Ti(s)": [2.46]}, "own_bonds_Å": {"C1–C3": 1.41, "C3–C5": 1.52, "C5–C8": 1.53, "C8–C11": 1.53, "C1–C14": 1.41, "C11–C14": 1.52}, "bader_charge_e": -0.57, "bader_charges_e": {"C1": -0.06, "C3": -0.23, "C5": 0.07, "C8": 0.05, "C11": 0.07, "C14": -0.22}, "work_function_eV": {"clean": 3.17, "with_it": 3.27}, "d_band_centre_of_the_bonded_atoms_when_clean_eV": 0.8, "largest_move_of_a_slab_atom_Å": 0.14, "wavenumbers_cm-1": "82 83 92 153 160 211 303 311 452 488 559 647 687 723 784 819 886 919 951 976 1009 1033 1080 1106 1139 1184 1199 1267 1289 1299 1334 1382 1384 1402 1431 1478 2756 2769 2925 2949 2951 2969 3016 3021 3052", "poses_and_their_eV_above_it_on_the_structures_mesh": [["C to 1 Ti (×2)", 0.0], ["C to 1 Ti", 0.14]], "structure_Å": "C1 0.00 0.00 2.44; H2 0.60 0.91 2.45; C3 0.69 -1.23 2.42; H4 1.75 -1.19 2.68; C5 -0.09 -2.45 2.89; H6 -0.40 -3.13 2.06; H7 0.56 -3.09 3.51; C8 -1.35 -2.06 3.66; H9 -1.04 -1.60 4.61; H10 -1.94 -2.96 3.91; C11 -2.22 -1.05 2.89; H12 -3.05 -0.71 3.52; H13 -2.72 -1.60 2.07; C14 -1.40 0.14 2.42; H15 -1.79 1.13 2.68; Ti(s) 1.06 -1.12 -0.01; Ti(s) -1.42 0.53 -0.01"}, "run_times": ["a search for a fragment's poses with the learned potential PET-MAD (111 atoms): 661 s on 16 vCPUs (AMD EPYC).", "relaxations with a learned potential, and not DFT (111 atoms): 29 s on one shared H100.", "rev-vdW-DF2 relaxation of a slab, 6 runs (96 to 111 atoms): 72 to 297 s each on 16 vCPUs (AMD EPYC, Intel Xeon).", "rev-vdW-DF2 single point on a slab, with a search for lower electronic states, 3 runs (96 to 111 atoms): 53 to 339 s each on 16 vCPUs (AMD EPYC, Intel Xeon).", "r²SCAN+rVV10 single point on a slab, with a search for lower electronic states, 2 runs (96 to 111 atoms): 141 to 149 s each on 16 vCPUs (AMD EPYC).", "optB88-vdW single point on a slab, with a search for lower electronic states, 2 runs (96 to 111 atoms): 53 to 90 s each on 16 vCPUs (AMD EPYC).", "RPBE single point on a slab, with a search for lower electronic states, 2 runs (96 to 111 atoms): 81 to 125 s each on 16 vCPUs (AMD EPYC, Intel Xeon).", "rev-vdW-DF2 force constants of an adsorbate by finite differences in the DFT code, 3 runs (111 atoms): 582 to 3,014 s each on 16 vCPUs (Intel Xeon)."]}